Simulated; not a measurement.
{"formula": "Rb3Mg2I2Br5", "space_group": "I4/mmm", "property": "refractive index and optical absorption", "method": {"name": "r²SCAN+rVV10 by independent particles, moved to HSE06's gap, without excitons, local fields, phonons or spin–orbit coupling", "program": "dft", "known_error": "In our tests on 54 crystals with direct gaps over 1.2 eV, it missed the refractive index measured below the gap by 3% on average, while Abbe numbers were about a quarter too high, and absorption near the edge was often only half the measured."}, "notes": ["If p, d or f levels of I form a band edge, spin–orbit coupling mixes them, which can shrink the spread between polarisations.", "The onsets rest on HSE06's gap, which is too narrow in such halides, and leave out excitons, which lower a real edge and so take back part of that error. In our tests on five, that gap lay from 1.5 eV under the measured edge of absorption to 0.3 above it.", "The remaining notes are on the crystal's structure and ground state.", "The gap of a halide in r²SCAN+rVV10 is typically 25 to 35% too narrow, by our tests.", "With spin–orbit coupling a gap in r²SCAN+rVV10 is usually too narrow, so it needn't be nearer the real one than the gap without."], "caution": "Some of these results are doubtful; see the notes after them.", "values": {"refractive_index_at_long_wavelengths": 1.8, "electronic_permittivity": 3.25, "refractive_index_at_589_nm": 1.84, "refractive_index_at_589_nm_by_polarisation": {"across c": 1.83, "along c": 1.86}, "birefringence_at_long_wavelengths": 0.02, "birefringence_at_589_nm": 0.024, "abbe_number": 30, "onset_of_direct_absorption_at_1_per_μm_eV": 4.33, "onset_above_band_gap_eV": 0.24, "onset_of_direct_absorption_at_10_per_μm_eV": 5.84, "direct_absorption_at_589_nm_per_μm": 0, "efficiency_of_an_ideal_solar_cell_0.5_μm_thick_by_direct_absorption_percent": 0.0}, "structure": {"cell": {"a": 5.31, "c": 28.452}, "sites": [["Rb", "2a", 0, 0, 0], ["Rb", "4e", 0, 0, 0.1756], ["Mg", "4e", 0, 0, 0.4055], ["I", "4e", 0, 0, 0.304], ["Br", "2b", 0, 0, 0.5], ["Br", "8g", 0, 0.5, 0.0909]], "relaxed_in": "r²SCAN+rVV10", "starting_structure": "a calculated one from the Alexandria database"}, "ground_state": {"method": "r²SCAN+rVV10", "program": "dft", "energy_above_hull_meV_per_atom": 7, "magnetic_order": "none"}, "notes_on_the_results": {"notes": ["Every transition is moved up by 0.35 eV, which makes the least direct gap 4.16 eV, as in HSE06. The band gap in HSE06 is 4.09 eV, and without phonons nothing is absorbed between the two.", "The transition across r²SCAN+rVV10's least direct gap, at Γ, is allowed: its Kane energy 2|p|²/m is 1.10 eV, as a mean over polarisations (1.6 across c and 0.00 along c). That is summed over the 2 transitions within about 0.03 eV of the lowest.", "Some polarisation reaches 1 per μm at 4.33 eV, and at 4.58 eV all of them do, a spread of 0.26 eV. By axis, it is first reached at 4.58 eV across c and 4.33 eV along c.", "Up to 11 eV, the mean ε₂, smoothed by 0.1 eV, has peaks of 4.5 at 7.1 eV and 6.6 at 8.3 eV.", "Spin–orbit coupling, which is left out, narrows the least direct gap by 0.32 eV, and may move the onsets by as much."]}, "run_times": {"this_property": ["HSE06 single point with band energies (12 atoms, 25 k-points, bands at 5 k-points): 9 s on 16 vCPUs (AMD EPYC).", "r²SCAN+rVV10 single point with independent-particle optics (12 atoms, 49 k-points, 128 bands, k·p interpolation between the k-points): 66 s on 4 vCPUs (Intel Xeon).", "r²SCAN+rVV10 single point with independent-particle optics (12 atoms, 49 k-points, 1 k-point for the optics, 33 empty bands): 36 s on 4 vCPUs (Intel Xeon).", "Together these used 9.2 vCPU-minutes."]}}